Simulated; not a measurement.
{"series": "Ions by the loss of Me from SnMeₙ(SiH3), in the gas", "what_changes": "the number of Me ligands, n", "about": "These values are gathered from the members' own records, and the series may have further members that aren't given here. A pair of members is compared in the methods that have both. The methods disagree on it if two put it in opposite orders, each by more than any stated margin, and it's otherwise too close to tell if one is within that margin. Signs are counted likewise. A percentage is null where the mean size is within the margin. Agreement between methods doesn't show that they're right.", "quantities": [{"quantity": "the threshold at 0 K of dissociative attachment, with the electron on what is lost, in eV", "methods_and_checks": ["A threshold is the least energy that an electron has to bring for the parts at rest, with no barrier or resonance calculated, and a negative one means that the step gives out energy. Single points in PySCF, in a triple-zeta basis with diffuse functions (quadruple zeta for CCSD(T)), on ωB97X-D3(BJ) structures, with a shared spin–orbit shift and, unless the value is vertical, zero-point energy. A member may never have been made. Each ion has the lowest form that any start reached. Other isomers weren't searched for, and may lie lower. Thresholds of attachment aren't checked against measurements."], "members": [{"member": "e⁻ + SnMe(SiH3) → Sn(SiH3) + CH3⁻", "ωB97M-V": 2.23, "PBE0-D3(BJ)": 2.3, "r²SCAN-D4": 2.2, "B2GP-PLYP-D3(BJ)": 2.29, "CCSD(T)": 2.22}, {"member": "e⁻ + SnMe2(SiH3) → SnMe(SiH3) + CH3⁻", "ωB97M-V": 1.76, "PBE0-D3(BJ)": 1.9, "r²SCAN-D4": 1.89, "B2GP-PLYP-D3(BJ)": 1.78, "CCSD(T)": 1.73}, {"member": "e⁻ + SnMe3(SiH3) → SnMe2(SiH3) + CH3⁻", "ωB97M-V": 2.85, "PBE0-D3(BJ)": 2.88, "r²SCAN-D4": 2.75, "B2GP-PLYP-D3(BJ)": 2.88, "CCSD(T)": 2.87}], "agreement": {"margin": 0.05, "all methods": {"on_each_member's_sign": {"agree": 3, "disagree": 0}, "on_each_pair's_order": {"agree": 3, "disagree": 0}}, "PBE0-D3(BJ) against ωB97M-V": {"on_each_member's_sign": {"agree": 3, "disagree": 0}, "on_each_pair's_order": {"agree": 3, "disagree": 0}, "mean_difference": 0.08, "mean_absolute_difference_as_percent_of_the_mean_size": 3.5, "mean_absolute_difference_in_changes_between_members_as_percent_of_their_mean_size": 10.1}, "r²SCAN-D4 against ωB97M-V": {"on_each_member's_sign": {"agree": 3, "disagree": 0}, "on_each_pair's_order": {"agree": 3, "disagree": 0}, "mean_difference": 0.0, "mean_absolute_difference_as_percent_of_the_mean_size": 3.8, "mean_absolute_difference_in_changes_between_members_as_percent_of_their_mean_size": 21.1}, "B2GP-PLYP-D3(BJ) against ωB97M-V": {"on_each_member's_sign": {"agree": 3, "disagree": 0}, "on_each_pair's_order": {"agree": 3, "disagree": 0}, "mean_difference": 0.0367, "mean_absolute_difference_as_percent_of_the_mean_size": 1.6, "mean_absolute_difference_in_changes_between_members_as_percent_of_their_mean_size": 3.7}, "CCSD(T) against ωB97M-V": {"on_each_member's_sign": {"agree": 3, "disagree": 0}, "on_each_pair's_order": {"agree": 3, "disagree": 0}, "mean_difference": -0.00667, "mean_absolute_difference_as_percent_of_the_mean_size": 0.9, "mean_absolute_difference_in_changes_between_members_as_percent_of_their_mean_size": 4.6}}}, {"quantity": "the threshold at 0 K of dissociative ionisation, in eV", "methods_and_checks": ["A threshold is the least energy that an electron has to bring for the parts at rest, with no barrier or resonance calculated, and a negative one means that the step gives out energy. Single points in PySCF, in a triple-zeta basis with diffuse functions (quadruple zeta for CCSD(T)), on ωB97X-D3(BJ) structures, with a shared spin–orbit shift and, unless the value is vertical, zero-point energy. A member may never have been made. Each ion has the lowest form that any start reached. Other isomers weren't searched for, and may lie lower. The check that follows covers only the members that are marked as within it. On 16 measured thresholds of dissociative ionisation (of halomethanes, three hydrides and three carbonyls), ωB97M-V is off by a mean of 0.25 eV (2.1%), which passes the limit of 3% that was set beforehand, as do its trends."], "members": [{"member": "e⁻ + SnMe(SiH3) → Sn(SiH3)⁺ + CH3 + 2 e⁻", "ωB97M-V": 9.39, "PBE0-D3(BJ)": 9.39, "r²SCAN-D4": 9.35, "B2GP-PLYP-D3(BJ)": 9.33, "CCSD(T)": 9.42}, {"member": "e⁻ + SnMe2(SiH3) → SnMe(SiH3)⁺ (rearranged) + CH3 + 2 e⁻", "note": "SnMe(SiH3)⁺ has 1 new C–Si contact at a bonding distance (1.88 Å). So this value isn't comparable with an intact ion's.", "ωB97M-V": 8.84, "PBE0-D3(BJ)": 8.9, "r²SCAN-D4": 8.84, "B2GP-PLYP-D3(BJ)": 8.79, "CCSD(T)": 8.94}, {"member": "e⁻ + SnMe3(SiH3) → SnMe2(SiH3)⁺ + CH3 + 2 e⁻", "ωB97M-V": 9.31, "PBE0-D3(BJ)": 9.23, "r²SCAN-D4": 9.14, "B2GP-PLYP-D3(BJ)": 9.22, "CCSD(T)": 9.39}], "agreement": {"margin": 0.05, "all methods": {"on_each_member's_sign": {"agree": 3, "disagree": 0}, "on_each_pair's_order": {"agree": 2, "disagree": 0, "too_close_to_tell": 1}}, "PBE0-D3(BJ) against ωB97M-V": {"on_each_member's_sign": {"agree": 3, "disagree": 0}, "on_each_pair's_order": {"agree": 3, "disagree": 0}, "mean_difference": -0.00667, "mean_absolute_difference_as_percent_of_the_mean_size": 0.5, "mean_absolute_difference_in_changes_between_members_as_percent_of_their_mean_size": 25.5}, "r²SCAN-D4 against ωB97M-V": {"on_each_member's_sign": {"agree": 3, "disagree": 0}, "on_each_pair's_order": {"agree": 3, "disagree": 0}, "mean_difference": -0.07, "mean_absolute_difference_as_percent_of_the_mean_size": 0.8, "mean_absolute_difference_in_changes_between_members_as_percent_of_their_mean_size": 30.9}, "B2GP-PLYP-D3(BJ) against ωB97M-V": {"on_each_member's_sign": {"agree": 3, "disagree": 0}, "on_each_pair's_order": {"agree": 3, "disagree": 0}, "mean_difference": -0.0667, "mean_absolute_difference_as_percent_of_the_mean_size": 0.7, "mean_absolute_difference_in_changes_between_members_as_percent_of_their_mean_size": 7.3}, "CCSD(T) against ωB97M-V": {"on_each_member's_sign": {"agree": 3, "disagree": 0}, "on_each_pair's_order": {"agree": 2, "disagree": 0, "too_close_to_tell": 1}, "mean_difference": 0.07, "mean_absolute_difference_as_percent_of_the_mean_size": 0.8, "mean_absolute_difference_in_changes_between_members_as_percent_of_their_mean_size": 12.7}}}, {"quantity": "the threshold at 0 K of dissociative attachment, with the electron on what remains, in eV", "methods_and_checks": ["A threshold is the least energy that an electron has to bring for the parts at rest, with no barrier or resonance calculated, and a negative one means that the step gives out energy. Single points in PySCF, in a triple-zeta basis with diffuse functions (quadruple zeta for CCSD(T)), on ωB97X-D3(BJ) structures, with a shared spin–orbit shift and, unless the value is vertical, zero-point energy. A member may never have been made. Each ion has the lowest form that any start reached. Other isomers weren't searched for, and may lie lower. Thresholds of attachment aren't checked against measurements."], "members": [{"member": "e⁻ + SnMe(SiH3) → Sn(SiH3)⁻ + CH3", "ωB97M-V": 0.79, "PBE0-D3(BJ)": 0.64, "r²SCAN-D4": 0.37, "B2GP-PLYP-D3(BJ)": 0.76, "CCSD(T)": 0.7}, {"member": "e⁻ + SnMe2(SiH3) → SnMe(SiH3)⁻ + CH3", "ωB97M-V": 0.47, "PBE0-D3(BJ)": 0.42, "r²SCAN-D4": 0.24, "B2GP-PLYP-D3(BJ)": 0.42, "CCSD(T)": 0.41}, {"member": "e⁻ + SnMe3(SiH3) → SnMe2(SiH3)⁻ + CH3", "ωB97M-V": 1.0, "PBE0-D3(BJ)": 0.98, "r²SCAN-D4": 0.76, "B2GP-PLYP-D3(BJ)": 0.96, "CCSD(T)": 0.97}], "agreement": {"margin": 0.05, "all methods": {"on_each_member's_sign": {"agree": 3, "disagree": 0}, "on_each_pair's_order": {"agree": 3, "disagree": 0}}, "PBE0-D3(BJ) against ωB97M-V": {"on_each_member's_sign": {"agree": 3, "disagree": 0}, "on_each_pair's_order": {"agree": 3, "disagree": 0}, "mean_difference": -0.0733, "mean_absolute_difference_as_percent_of_the_mean_size": 9.7, "mean_absolute_difference_in_changes_between_members_as_percent_of_their_mean_size": 24.5}, "r²SCAN-D4 against ωB97M-V": {"on_each_member's_sign": {"agree": 3, "disagree": 0}, "on_each_pair's_order": {"agree": 3, "disagree": 0}, "mean_difference": -0.297, "mean_absolute_difference_as_percent_of_the_mean_size": 39.4, "mean_absolute_difference_in_changes_between_members_as_percent_of_their_mean_size": 35.8}, "B2GP-PLYP-D3(BJ) against ωB97M-V": {"on_each_member's_sign": {"agree": 3, "disagree": 0}, "on_each_pair's_order": {"agree": 3, "disagree": 0}, "mean_difference": -0.04, "mean_absolute_difference_as_percent_of_the_mean_size": 5.3, "mean_absolute_difference_in_changes_between_members_as_percent_of_their_mean_size": 3.8}, "CCSD(T) against ωB97M-V": {"on_each_member's_sign": {"agree": 3, "disagree": 0}, "on_each_pair's_order": {"agree": 3, "disagree": 0}, "mean_difference": -0.06, "mean_absolute_difference_as_percent_of_the_mean_size": 8.0, "mean_absolute_difference_in_changes_between_members_as_percent_of_their_mean_size": 11.3}}}]}